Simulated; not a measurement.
{"reaction": "ZrCl3(OtBu) → ZrCl3(OH) + Me2C=CH2", "what": "Loss of an alkene from OtBu in (tert-butoxo)trichlorozirconium, in the gas", "ligands": {"OtBu": "tert-butoxo", "OH": "hydroxo"}, "about": "Each species is calculated as one uncharged molecule in vacuum, in its lowest form found, whatever its form in a real solid, liquid or vapour. Molecules are chosen to fill series, and some have never been made.", "series": ["Loss of an alkene from OtBu in MCl3(OtBu), in the gas", "Loss of an alkene from X in ZrCl3X, in the gas", "Loss of an alkene from OtBu in Zr(OtBu)Z3, in the gas"], "method": {"program": "The DFT code, in Gaussian basis sets, with all electrons and scalar relativity (X2C).", "structures": "Shapes, conformers and spins were searched with the learned potential OrbMol-v2. The lowest few of each spin were then relaxed in PBE0-D3(BJ), which also gave the harmonic vibrations. That used x2c-TZVPPall on C and H, and the energies' basis on other atoms.", "energies": "Single points on those structures, each with a search for lower electronic states, in x2c-TZVPPall (quadruple zeta from K on) with added diffuse functions, and with no counterpoise correction. Open shells are unrestricted, and so is a singlet where that lowers it. Each species has the spin that is lowest in ωB97M-V, which is the main method. ωB97M(2) is a double hybrid.", "CCSD(T)": "On restricted Hartree–Fock orbitals, in x2c-TZVPPall, plus MP2's change on going to x2c-QZVPPall with added diffuse functions. Hf to Hg instead have cc-pwCVTZ-PP and cc-pwCVQZ-PP, with core potentials. The valence is correlated, with any shells just under it, and the rest is frozen. It isn't extrapolated to a complete basis.", "thermal_terms": "An ideal gas at 1 bar, of rigid rotors with PBE0-D3(BJ)'s unscaled harmonic vibrations. The entropy of modes under about 100 cm⁻¹ is damped by Grimme's formula. Only one conformer counts, so entropies and free energies of floppy molecules are rough. All the methods share these terms, and the spin–orbit shift.", "charges_and_bond_orders": "Intrinsic charges and spin populations come from the DFT code's own form of intrinsic atomic orbitals, and bond orders are Wiberg–Mayer indices in similar orbitals.", "spin_orbit_coupling": "Its shift is that of self-consistent two-component PBE0, in a triple-zeta basis with spin–orbit core potentials on heavy atoms. A light degenerate radical has its first-order lowering instead, and a free F, Cl or Br atom has its hydride's shift plus that lowering (an atom's from the DFT code's built-in PBE atom)."}, "check_against_measurements": "This kind of step is unchecked, as the check had no such case. On 16 measured enthalpies of reductive elimination (of H2, CH4, SiH4 or a halogen, mostly from groups 13 and 14), ωB97M-V is off by a mean of 11 kJ/mol (3.7%), and passes the marks that were set beforehand.", "check_of_the_search": "Of 139 random reactions that were searched again, with 2.5 times the effort and other random starts, 0 of 263 species and 2 of 32 saddles came out over 4 kJ/mol lower. The largest fall in a barrier was 41 kJ/mol (13%). The reaction enthalpies moved by a mean of 0.1 kJ/mol (0.04%). That leaves out 1 whose repeat hadn't ended.", "products_less_reactants": {"enthalpy_at_298_K_kJ_per_mol": {"ωB97M-V": 83.3, "PBE0-D3(BJ)": 90.8, "r²SCAN-D4": 87.4, "ωB97M(2)": 91.0, "CCSD(T)": 87.9}, "agreement": "The 5 values agree on its sign. They span 8 kJ/mol, or 9% of ωB97M-V's.", "its_parts_kJ_per_mol": {"ωB97M-V electronic energy": 95.2, "spin–orbit shift": 0.0, "PBE0-D3(BJ) zero-point energy": -14.4, "heating to 298 K": 2.5}, "PBE0-D3(BJ)_entropy_at_298_K_J_per_mol_K": 184, "ωB97M-V_Gibbs_energy_at_1_bar_kJ_per_mol": {"298 K": 28, "500 K": -12, "700 K": -53}, "D3(BJ)_dispersion's_part_of_PBE0's_value_kJ_per_mol": 15.0}, "barrier": {"path": "One step, in the reactant's spin, in which a hydrogen moves from the alkyl group's second carbon to the ligand's donor atom, whose bond to that group breaks. No other mechanism was searched, and one may be faster.", "search": "It's the lowest found in 16 tries with the learned potential OrbMol-v2, refined in PBE0-D3(BJ). Only the potential's own saddle, which lies close by, was followed downhill to both sides.", "check_against_measurements": "This kind of step is unchecked, as the check had no such case. A check on 9 measured activation energies (of β-hydride elimination from alkyls of B, Al and Ga, and of the decay of SiH4, Si2H6 and GeH4) missed its marks, as only 5 gave a saddle in PBE0. With ωB97M-V added for such saddles, 9 of the same cases give one, and ωB97M-V is off by a mean of 10 kJ/mol (6.3%), and most on Si2H6, whose saddle lies under its products. Its changes between like molecules are 83% off, and too few are clear for a verdict.", "from_the_separate_reactants_to_the_saddle_without_tunnelling": {"enthalpy_at_298_K_kJ_per_mol": {"ωB97M-V": 192.3, "PBE0-D3(BJ)": 192.5, "r²SCAN-D4": 178.5, "ωB97M(2)": 192.8, "CCSD(T)": 204.3}, "agreement": "The 5 values agree on its sign. They span 26 kJ/mol, or 13% of ωB97M-V's.", "its_parts_kJ_per_mol": {"ωB97M-V electronic energy": 207.7, "spin–orbit shift": 0.0, "PBE0-D3(BJ) zero-point energy": -16.7, "heating to 298 K": 1.3}, "PBE0-D3(BJ)_entropy_at_298_K_J_per_mol_K": 17, "ωB97M-V_Gibbs_energy_at_1_bar_kJ_per_mol": {"298 K": 187, "500 K": 184, "700 K": 181}, "D3(BJ)_dispersion's_part_of_PBE0's_value_kJ_per_mol": -4.0}, "saddle_in_PBE0-D3(BJ)": {"imaginary_wavenumber_cm⁻¹": 583, "breaking": [{"bond": "C–H", "length_Å": 1.161, "order": 0.65}, {"bond": "O–C", "length_Å": 2.524, "order": 0.07}], "forming": [{"bond": "O–H", "length_Å": 1.699, "order": 0.12}], "moving_hydrogen's_intrinsic_charge_e": 0.32, "centre's_intrinsic_charge_e": 1.31, "atoms_Å": "Zr 0.000 0.000 0.000; Cl 1.079 1.866 1.014; Cl 1.391 -1.262 -1.514; Cl -2.039 0.521 -1.144; C -1.809 -3.479 1.869; C -1.094 -3.581 0.646; C 0.290 -4.056 0.621; C -1.752 -3.253 -0.623; O -0.444 -1.215 1.237; H -1.402 -2.398 1.991; H -2.890 -3.416 1.794; H -1.426 -4.062 2.701; H 0.726 -4.143 1.612; H 0.265 -5.051 0.152; H 0.899 -3.424 -0.030; H -2.238 -4.183 -0.952; H -2.537 -2.509 -0.493; H -1.048 -2.946 -1.394"}}, "rates": {"method": "Transition-state theory for this one path, with no tunnelling or recrossing. It's capped where the step or its reverse would outrun the collisions of hard spheres 5 Å across. It's the forward rate alone, in the high-pressure limit, so a small molecule at a reactor's pressure can be far slower, and a surface far faster. The rates aren't checked against measurements, and an error of 10 kJ/mol changes one 8-fold at 300 °C. The methods share their entropies, whose error can be tenfold too, and isn't in the spread.", "200 °C": {"log10_of_the_rate_per_s": {"ωB97M-V": -7.4, "PBE0-D3(BJ)": -7.4, "r²SCAN-D4": -5.8, "ωB97M(2)": -7.4, "CCSD(T)": -8.7}, "spread_across_methods_in_powers_of_ten": 2.9, "in_ωB97M-V": {"set_by": "the saddle", "ΔH_kJ_per_mol": 193, "log10_of_the_prefactor_of_exp(−ΔH/RT)_per_s": 13.9}}, "300 °C": {"log10_of_the_rate_per_s": {"ωB97M-V": -3.6, "PBE0-D3(BJ)": -3.6, "r²SCAN-D4": -2.3, "ωB97M(2)": -3.6, "CCSD(T)": -4.7}, "spread_across_methods_in_powers_of_ten": 2.4, "in_ωB97M-V": {"set_by": "the saddle", "ΔH_kJ_per_mol": 193, "log10_of_the_prefactor_of_exp(−ΔH/RT)_per_s": 14.0}}, "400 °C": {"log10_of_the_rate_per_s": {"ωB97M-V": -0.9, "PBE0-D3(BJ)": -0.9, "r²SCAN-D4": 0.2, "ωB97M(2)": -1.0, "CCSD(T)": -1.8}, "spread_across_methods_in_powers_of_ten": 2.0, "in_ωB97M-V": {"set_by": "the saddle", "ΔH_kJ_per_mol": 193, "log10_of_the_prefactor_of_exp(−ΔH/RT)_per_s": 14.0}}}, "species": [{"species": "ZrCl3(OtBu)", "name": "(tert-butoxo)trichlorozirconium", "formula": "C4H9Cl3OZr", "spin": "singlet", "starts_relaxed": {"by the learned potential": 24, "by DFT, until clearly higher": 2}, "in_PBE0-D3(BJ)": {"bonds_to_the_centre": [{"ligand": "Cl", "count": 3, "distances_Å": {"Zr–Cl": 2.347}, "bond_order": 0.97, "relaxed_force_constant_N_per_m": 227, "ligand's_intrinsic_charge_e": -0.38}, {"ligand": "OtBu", "count": 1, "distances_Å": {"Zr–O": 1.856}, "bond_order": 1.21, "relaxed_force_constant_N_per_m": 472, "ligand's_intrinsic_charge_e": -0.21}], "angles_degrees": {"Cl–Zr–Cl": [111], "Cl–Zr–O": [108]}, "centre's_charge_e": {"intrinsic": 1.36, "Bader": 2.44}, "dipole_moment_D": 4.04, "highest_filled_level_eV": -8.95, "orbital_gap_eV": 7.22, "zero_point_energy_kJ_per_mol": 339.5, "entropy_at_298_K_J_per_mol_K": 487, "strongest_harmonic_infrared_bands_[cm⁻¹,km/mol]": [[411, 224], [1072, 486], [1209, 233], [1395, 49], [3143, 98]], "atoms_Å": "Zr 0.000 0.000 0.000; Cl -0.110 1.263 1.975; Cl 2.226 -0.332 -0.660; Cl -1.238 1.005 -1.721; C -1.884 -2.907 2.013; C -1.323 -2.942 0.602; C -0.218 -3.975 0.470; C -2.418 -3.168 -0.425; O -0.748 -1.664 0.340; H -2.648 -2.133 2.100; H -2.334 -3.868 2.264; H -1.092 -2.696 2.733; H 0.580 -3.775 1.187; H -0.611 -4.975 0.660; H 0.206 -3.954 -0.535; H -2.894 -4.136 -0.263; H -3.180 -2.391 -0.348; H -2.005 -3.151 -1.435"}}, {"species": "ZrCl3(OH)", "name": "trichloro(hydroxo)zirconium", "formula": "HCl3OZr", "spin": "singlet", "starts_relaxed": {"by the learned potential": 24, "by DFT, until clearly higher": 3}, "in_PBE0-D3(BJ)": {"bonds_to_the_centre": [{"ligand": "Cl", "count": 3, "distances_Å": {"Zr–Cl": 2.337}, "bond_order": 1.0, "relaxed_force_constant_N_per_m": 235, "ligand's_intrinsic_charge_e": -0.36}, {"ligand": "OH", "count": 1, "distances_Å": {"Zr–O": 1.874}, "bond_order": 1.14, "relaxed_force_constant_N_per_m": 464, "ligand's_intrinsic_charge_e": -0.3}], "angles_degrees": {"Cl–Zr–Cl": [110], "Cl–Zr–O": [109]}, "centre's_charge_e": {"intrinsic": 1.39, "Bader": 2.47}, "dipole_moment_D": 2.87, "highest_filled_level_eV": -9.3, "orbital_gap_eV": 7.3, "zero_point_energy_kJ_per_mol": 41.9, "entropy_at_298_K_J_per_mol_K": 382, "strongest_harmonic_infrared_bands_[cm⁻¹,km/mol]": [[224, 276], [380, 20], [417, 263], [756, 174], [3991, 371]], "atoms_Å": "Zr 0.000 0.000 0.000; Cl 0.117 -2.133 -0.948; Cl -2.105 0.325 0.960; Cl 1.659 0.235 1.628; O 0.269 1.284 -1.339; H 0.412 1.936 -2.019"}}, {"species": "Me2C=CH2", "name": "isobutene", "formula": "C4H8", "smiles": "C=C(C)C", "spin": "singlet"}], "run_times": ["search over shapes, conformers and spins, with the learned potential OrbMol-v2, 3 runs (6 to 18 atoms): 18 to 87 s each on 4 vCPUs (AMD EPYC, Intel Xeon).", "PBE0-D3(BJ) relaxations and vibrations, in the DFT code (18 atoms): 473 s on 8 vCPUs (AMD EPYC).", "single points in four functionals, with PBE0's charges and bond orders, in the DFT code, 2 runs (18 atoms): 182 to 225 s each on 8 vCPUs (AMD EPYC).", "PBE0-D3(BJ) relaxations and vibrations, in the DFT code, 2 runs (6 to 12 atoms): 16 to 257 s each on 4 vCPUs (AMD EPYC).", "single points in four functionals, with PBE0's charges and bond orders, in the DFT code, 2 runs (6 to 12 atoms): 53 to 55 s each on 4 vCPUs (AMD EPYC).", "PBE0 single points without and with spin–orbit coupling, in the DFT code, 2 runs (18 atoms): 22 to 23 s each on 8 vCPUs (AMD EPYC).", "CCSD(T) in a triple-zeta basis, and MP2 in a quadruple-zeta one, in the DFT code, 2 runs (18 atoms): 404 to 655 s each on 32 vCPUs (Intel Xeon).", "PBE0 single points without and with spin–orbit coupling, in the DFT code, 2 runs (6 to 12 atoms): 4 to 6 s each on 4 vCPUs (AMD EPYC).", "CCSD(T) in a triple-zeta basis, and MP2 in a quadruple-zeta one, in the DFT code, 2 runs (6 to 12 atoms): 16 to 27 s each on 8 vCPUs (AMD EPYC).", "search for the saddle point, with the learned potential OrbMol-v2 (18 atoms): 277 s on 4 vCPUs (AMD EPYC).", "PBE0-D3(BJ) saddle search and vibrations, in the DFT code (18 atoms): 379 s on 8 vCPUs (AMD EPYC)."]}